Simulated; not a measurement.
{"formula": "KCdAs", "space_group": "P4/nmm", "property": "electronic permittivity and Born charges", "method": {"name": "HSE06 perturbation theory, with the ions held, on the structure from r²SCAN+rVV10", "program": "dft", "known_error": "In our tests of HSE06 on 19 crystals without moments, the electronic permittivity was typically 2% from the measured one, and at worst 35% too low."}, "notes": ["The indices and the reflectance, at normal incidence, hold well below the gap and above the vibrations, and the polarisability is by Clausius and Mossotti's relation. A single permittivity is a mean over directions, and the single index and the reflectance follow from the mean electronic permittivity. The principal indices are listed lowest first, and the birefringence is their spread.", "Tensors have x along a and y in the plane of a and b, and a Born tensor is that of the atom at its site's listed position, with a row for each direction of the field.", "The structure's stability wasn't tested in HSE06."], "caution": "Some of these results are doubtful; see the notes after them.", "values": {"electronic_permittivity": 8.17, "refractive_index": 2.86, "principal_refractive_indices": [2.426, 3.051, 3.051], "birefringence": 0.625, "reflectance_below_the_gap": 0.232, "electronic_polarisability_Å3_per_formula_unit": 13.6, "electronic_permittivity_tensor": [[9.31, 0, 0], [0, 9.31, 0], [0, 0, 5.89]], "born_charges_e": [{"site": "K", "mean": 1.12, "tensor": [[0.99, 0, 0], [0, 0.99, 0], [0, 0, 1.37]]}, {"site": "Cd", "mean": 1.84, "tensor": [[2.44, 0, 0], [0, 2.44, 0], [0, 0, 0.66]]}, {"site": "As", "mean": -2.96, "tensor": [[-3.43, 0, 0], [0, -3.43, 0], [0, 0, -2.02]]}]}, "structure": {"origin_choice": 2, "cell": {"a": 4.538, "c": 7.852}, "sites": [["K", "2c", 0.25, 0.25, 0.3506], ["Cd", "2a", 0.75, 0.25, 0], ["As", "2c", 0.25, 0.25, 0.7919]], "relaxed_in": "r²SCAN+rVV10", "starting_structure": "a calculated one from the Materials Project"}, "ground_state": {"method": "r²SCAN+rVV10", "program": "dft", "energy_above_hull_meV_per_atom": 0, "magnetic_order": "none"}, "notes_on_the_results": {"notes": ["Where the gap without exact exchange is narrow or closed, as it is here, HSE06's electronic permittivity can be far off.", "The remaining notes are on the crystal's structure and ground state.", "At its size, the gap in r²SCAN+rVV10 is typically 20 to 40% too narrow, by our tests, and can be under half the real one."]}, "run_times": {"this_property": ["HSE06 single point (6 atoms, 75 k-points): 21 s on 16 vCPUs (Intel Xeon).", "HSE06 DFPT permittivity and Born charges with their ground state (6 atoms, 75 k-points, 1,152-point non-uniform k-mesh for the field's response in a reduced basis, 18-point k-mesh for the exact exchange in that response): 10 min on 32 vCPUs (Intel Xeon).", "Together these used 5.5 vCPU-hours."]}}